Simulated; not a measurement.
{"formula": "Y5Ru2O12", "space_group": "C2/m", "property": "surface energy and band edges", "of": {"face": "(1 1 -2)", "termination": "O, with RuO4 at 0.42 Å beneath it as cut"}, "method": {"name": "r²SCAN on a slab, with HSE06 for the band edges that are marked so", "program": "dft", "known_error": "Magnets with a gap are untested, and on ten faces of other crystals ionisation energies were on average 0.8 eV too low in r²SCAN and 0.4 eV off in HSE06, and up to 1.7 and 1.1 too low."}, "notes": ["The slab was started in the crystal's magnetic order, and no other was tried at the face.", "The band edges are the crystal's own, and leave out the face's states in the gap.", "The moments are sizes, for each element's outermost atoms, however deep those lie. Each is within a sphere whose radius is about 0.4 of its atom's shortest bond, so a change in that bond at the face changes the value by that alone.", "The cut breaks 12.4 Y–O (2.25 to 2.43 Å) and 2.5 Ru–O (2.03 Å) bonds per nm², for the two new faces together.", "The slab's atoms weren't shaken in DFT, so any distortion that orders the orbitals at the face may have been missed. In our tests with a U on six faces whose ions have a choice of orbitals, shaking lowered two surface energies, by 12 and 23%.", "The slab is bare and stoichiometric. A learned potential (PET-OMat) chose its cut and starting positions, from which r²SCAN relaxed it, with its middle held. A reconstruction may have been missed.", "The remaining notes are on the crystal's structure and ground state.", "r²SCAN can choose the wrong magnetic order, or give one to a crystal that really has none."], "caution": "The crystal's structure or ground state is in some doubt; see the notes after the results.", "values": {"surface_energy_J_per_m2": 1.09, "ionisation_energy_eV": 5.66, "electron_affinity_eV": 4.4, "ionisation_energy_hse06_eV": 6.37, "electron_affinity_hse06_eV": 4.12, "gap_at_face_eV": 0.78, "filled_surface_states_above_valence_top_eV": 0.48, "tensile_surface_stress_averaged_over_directions_N_per_m": 2.0, "outer_atoms_move_out_from_slab_middle_A": {"O": -0.02}, "moment_within_spheres_of_topmost_atoms_μB": {"Ru": 1.31}, "their_moment_within_spheres_in_the_crystal_μB": {"Ru": 1.34}}, "structure": {"cell": {"a": 12.305, "b": 5.788, "c": 7.322, "beta": 107.5}, "sites": [["Y", "2a", 0, 0, 0], ["Y", "4i", 0.303, 0, 0.1401], ["Y", "4i", 0.3103, 0, 0.6714], ["Ru", "4h", 0, 0.2357, 0.5], ["O", "4i", -0.0001, 0, 0.3069], ["O", "4i", 0.4994, 0, 0.3182], ["O", "8j", 0.1534, 0.2509, 0.0746], ["O", "8j", 0.1637, 0.2581, 0.5825]], "relaxed_in": "r²SCAN", "starting_structure": "a calculated one from the Open Quantum Materials Database", "slab": {"atoms": 114, "thickness_A": 18.6, "surface_cell": {"a": 6.8, "b": 11.82, "gamma": 89.4}}}, "ground_state": {"method": "r²SCAN", "program": "dft", "energy_above_hull_meV_per_atom": 0, "magnetic_order": "antiferromagnetic"}, "notes_on_the_results": {"notes": ["The remaining notes are on the crystal's structure and ground state.", "Without a U, the gap in r²SCAN of a compound with moments on an open d shell can be several times too narrow.", "The ground state leaves out spin–orbit coupling, which is strong on Ru, and can change or remove the moments, and with them the order and any gap."]}, "run_times": {"this_property": ["The learned potential PET-OMat, first guess at the structure, which DFT may not use (38 atoms): 14 s on 4 vCPUs (AMD EPYC).", "The learned potential PET-OMat, screening and relaxations of candidate slabs, 4 runs: from 1.7 min (at most 96 atoms, 1 face) to 16 min (at most 200 atoms, 8 faces) on 16 vCPUs (AMD EPYC), summing to 27 min.", "r²SCAN relaxation in a fixed cell, 7 runs (spin-polarised, cell with vacuum): from 71 s (76 atoms, 6 k-points, 5 steps) to 9.2 min (114 atoms, 24 k-points, 6 steps) on 16 vCPUs (AMD EPYC), summing to 26 min.", "r²SCAN single point, 14 runs (spin-polarised): from 16 s (38 atoms, 24 k-points) to 10 min (114 atoms, 48 k-points, cell with vacuum) on 16 vCPUs (AMD EPYC), summing to 37 min.", "r²SCAN single point (114 atoms, 48 k-points, spin-polarised, cell with vacuum): 29 min on 32 vCPUs (AMD EPYC).", "r²SCAN single point with band energies, 3 runs (spin-polarised): from 15 s (38 atoms, 18 k-points, bands at 1 k-point) to 7.7 min (114 atoms, 15 k-points, bands at 17 k-points, cell with vacuum) on 16 vCPUs (AMD EPYC), summing to 11 min.", "HSE06 single point with band energies (38 atoms, 18 k-points, bands at 5 k-points, spin-polarised): 87 s on 32 vCPUs (AMD EPYC).", "HSE06 single point, 2 runs (76 atoms, spin-polarised, cell with vacuum): 61 min (6 k-points) and 70 min (4 k-points) on 32 vCPUs (AMD EPYC).", "HSE06 single point, unfinished (76 atoms, 6 k-points, spin-polarised, cell with vacuum): 5.0 h on 32 vCPUs (AMD EPYC).", "Together these used 273 vCPU-hours.", "These runs were for 4 cuts of its faces together."]}}